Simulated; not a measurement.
{"series": "Responses to fields and strains: Wurtzites with 2 Ca on cation sites and 2 Si on cation sites, in a cell of 48 formula units, stress-free", "what_changes": "the host", "about": "These values are gathered from the members' own records, and the series may have further members that aren't given here. A pair of members is compared in the methods that have both. The methods disagree on it if two put it in opposite orders, each by more than any stated margin, and it's otherwise too close to tell if one is within that margin. Signs are counted likewise. A percentage is null where the mean size is within the margin. Agreement between methods doesn't show that they're right.", "quantities": [{"quantity": "the wurtzite phase's static permittivity along c", "methods_and_checks": [{"for": ["AlN", "Al0.75Sc0.25N", "Al0.67Sc0.33N"], "about": "DFT, for one domain at 0 K, from structures that the learned potential PET-MAD proposed. Each functional has its own relaxations. Against measurements, the static permittivity of stress-free cells in r²SCAN+rVV10 had errors of −35 to +15% (9 values) in AlN and its alloys."}, {"for": ["GaN"], "about": "DFT, for one domain at 0 K, from structures that the learned potential PET-MAD proposed. Each functional has its own relaxations. Against measurements, the static permittivity of stress-free cells in r²SCAN+rVV10 had errors of +0 to +1% (2 values) in GaN."}], "members": [{"member": "AlN", "r²SCAN+rVV10": 9.45, "r²SCAN": 9.48, "PBEsol": 10.12, "LDA": 9.86, "HSE06": 9.43}, {"member": "GaN", "r²SCAN+rVV10": 10.69, "r²SCAN": 10.78, "PBEsol": 11.35, "LDA": 10.88, "HSE06": 10.43}, {"member": "Al0.75Sc0.25N", "r²SCAN+rVV10": 12.41, "r²SCAN": 12.44, "PBEsol": 13.26, "LDA": 13.03, "HSE06": 12.29}, {"member": "Al0.67Sc0.33N", "r²SCAN+rVV10": 12.88, "r²SCAN": 12.89, "PBEsol": 13.8, "LDA": 13.6, "HSE06": 12.7}], "agreement": {"margin": 0.05, "all methods": {"on_each_member's_sign": {"agree": 4, "disagree": 0}, "on_each_pair's_order": {"agree": 6, "disagree": 0}}, "r²SCAN against r²SCAN+rVV10": {"on_each_member's_sign": {"agree": 4, "disagree": 0}, "on_each_pair's_order": {"agree": 6, "disagree": 0}, "mean_difference": 0.04, "mean_absolute_difference_as_percent_of_the_mean_size": 0.4, "mean_absolute_difference_in_changes_between_members_as_percent_of_their_mean_size": 2.0}, "PBEsol against r²SCAN+rVV10": {"on_each_member's_sign": {"agree": 4, "disagree": 0}, "on_each_pair's_order": {"agree": 6, "disagree": 0}, "mean_difference": 0.775, "mean_absolute_difference_as_percent_of_the_mean_size": 6.8, "mean_absolute_difference_in_changes_between_members_as_percent_of_their_mean_size": 8.0}, "LDA against r²SCAN+rVV10": {"on_each_member's_sign": {"agree": 4, "disagree": 0}, "on_each_pair's_order": {"agree": 6, "disagree": 0}, "mean_difference": 0.485, "mean_absolute_difference_as_percent_of_the_mean_size": 4.3, "mean_absolute_difference_in_changes_between_members_as_percent_of_their_mean_size": 15.0}, "HSE06 against r²SCAN+rVV10": {"on_each_member's_sign": {"agree": 4, "disagree": 0}, "on_each_pair's_order": {"agree": 6, "disagree": 0}, "mean_difference": -0.145, "mean_absolute_difference_as_percent_of_the_mean_size": 1.3, "mean_absolute_difference_in_changes_between_members_as_percent_of_their_mean_size": 6.5}}}, {"quantity": "the wurtzite phase's e33, in C/m²", "methods_and_checks": [{"for": ["AlN", "Al0.75Sc0.25N", "Al0.67Sc0.33N"], "about": "DFT, for one domain at 0 K, from structures that the learned potential PET-MAD proposed. Each functional has its own relaxations. Against measurements, the constants e of stress-free cells in r²SCAN+rVV10 had errors of −13 to +24% (14 values) in AlN and its alloys."}, {"for": ["GaN"], "about": "DFT, for one domain at 0 K, from structures that the learned potential PET-MAD proposed. Each functional has its own relaxations. This quantity wasn't checked against measurements in GaN."}], "members": [{"member": "AlN", "r²SCAN+rVV10": 1.49, "r²SCAN": 1.44, "PBEsol": 1.56, "LDA": 1.62, "HSE06": 1.5}, {"member": "GaN", "r²SCAN+rVV10": 0.81, "r²SCAN": 0.75, "PBEsol": 0.78, "LDA": 0.84, "HSE06": 0.79}, {"member": "Al0.75Sc0.25N", "r²SCAN+rVV10": 2.18, "r²SCAN": 2.11, "PBEsol": 2.3, "LDA": 2.41, "HSE06": 2.18}, {"member": "Al0.67Sc0.33N", "r²SCAN+rVV10": 2.37, "r²SCAN": 2.29, "PBEsol": 2.49, "LDA": 2.63, "HSE06": 2.36}], "agreement": {"margin": 0.015, "all methods": {"on_each_member's_sign": {"agree": 4, "disagree": 0}, "on_each_pair's_order": {"agree": 6, "disagree": 0}}, "r²SCAN against r²SCAN+rVV10": {"on_each_member's_sign": {"agree": 4, "disagree": 0}, "on_each_pair's_order": {"agree": 6, "disagree": 0}, "mean_difference": -0.065, "mean_absolute_difference_as_percent_of_the_mean_size": 3.8, "mean_absolute_difference_in_changes_between_members_as_percent_of_their_mean_size": 1.9}, "PBEsol against r²SCAN+rVV10": {"on_each_member's_sign": {"agree": 4, "disagree": 0}, "on_each_pair's_order": {"agree": 6, "disagree": 0}, "mean_difference": 0.07, "mean_absolute_difference_as_percent_of_the_mean_size": 5.0, "mean_absolute_difference_in_changes_between_members_as_percent_of_their_mean_size": 9.3}, "LDA against r²SCAN+rVV10": {"on_each_member's_sign": {"agree": 4, "disagree": 0}, "on_each_pair's_order": {"agree": 6, "disagree": 0}, "mean_difference": 0.162, "mean_absolute_difference_as_percent_of_the_mean_size": 9.5, "mean_absolute_difference_in_changes_between_members_as_percent_of_their_mean_size": 14.7}, "HSE06 against r²SCAN+rVV10": {"on_each_member's_sign": {"agree": 4, "disagree": 0}, "on_each_pair's_order": {"agree": 6, "disagree": 0}, "mean_difference": -0.005, "mean_absolute_difference_as_percent_of_the_mean_size": 0.6, "mean_absolute_difference_in_changes_between_members_as_percent_of_their_mean_size": 1.9}}}, {"quantity": "the wurtzite phase's d33 with its plane clamped, in pm/V", "methods_and_checks": [{"for": ["AlN", "Al0.75Sc0.25N", "Al0.67Sc0.33N"], "about": "DFT, for one domain at 0 K, from structures that the learned potential PET-MAD proposed. Each functional has its own relaxations. Against measurements, the constants d of stress-free cells in r²SCAN+rVV10 had errors of −22 to +28% (9 values) in AlN and its alloys."}, {"for": ["GaN"], "about": "DFT, for one domain at 0 K, from structures that the learned potential PET-MAD proposed. Each functional has its own relaxations. This quantity wasn't checked against measurements in GaN."}], "members": [{"member": "AlN", "r²SCAN+rVV10": 4.09, "r²SCAN": 3.98, "PBEsol": 4.67, "LDA": 4.64, "HSE06": 4.17}, {"member": "GaN", "r²SCAN+rVV10": 2.16, "r²SCAN": 2.03, "PBEsol": 2.19, "LDA": 2.21, "HSE06": 2.12}, {"member": "Al0.75Sc0.25N", "r²SCAN+rVV10": 8.87, "r²SCAN": 8.56, "PBEsol": 10.37, "LDA": 10.57, "HSE06": 8.97}, {"member": "Al0.67Sc0.33N", "r²SCAN+rVV10": 11.46, "r²SCAN": 10.93, "PBEsol": 13.32, "LDA": 13.88, "HSE06": 11.42}], "agreement": {"margin": 0.05, "all methods": {"on_each_member's_sign": {"agree": 4, "disagree": 0}, "on_each_pair's_order": {"agree": 6, "disagree": 0}}, "r²SCAN against r²SCAN+rVV10": {"on_each_member's_sign": {"agree": 4, "disagree": 0}, "on_each_pair's_order": {"agree": 6, "disagree": 0}, "mean_difference": -0.27, "mean_absolute_difference_as_percent_of_the_mean_size": 4.1, "mean_absolute_difference_in_changes_between_members_as_percent_of_their_mean_size": 4.4}, "PBEsol against r²SCAN+rVV10": {"on_each_member's_sign": {"agree": 4, "disagree": 0}, "on_each_pair's_order": {"agree": 6, "disagree": 0}, "mean_difference": 0.992, "mean_absolute_difference_as_percent_of_the_mean_size": 14.9, "mean_absolute_difference_in_changes_between_members_as_percent_of_their_mean_size": 19.6}, "LDA against r²SCAN+rVV10": {"on_each_member's_sign": {"agree": 4, "disagree": 0}, "on_each_pair's_order": {"agree": 6, "disagree": 0}, "mean_difference": 1.18, "mean_absolute_difference_as_percent_of_the_mean_size": 17.8, "mean_absolute_difference_in_changes_between_members_as_percent_of_their_mean_size": 25.3}, "HSE06 against r²SCAN+rVV10": {"on_each_member's_sign": {"agree": 4, "disagree": 0}, "on_each_pair's_order": {"agree": 6, "disagree": 0}, "mean_difference": 0.025, "mean_absolute_difference_as_percent_of_the_mean_size": 1.0, "mean_absolute_difference_in_changes_between_members_as_percent_of_their_mean_size": 1.7}}}, {"quantity": "the wurtzite phase's thickness coupling kt², in %", "methods_and_checks": [{"for": ["AlN", "Al0.75Sc0.25N", "Al0.67Sc0.33N"], "about": "DFT, for one domain at 0 K, from structures that the learned potential PET-MAD proposed. Each functional has its own relaxations. Against measurements, the coupling of stress-free cells in r²SCAN+rVV10 had errors of −4 to +94% (7 values) in AlN and its alloys."}, {"for": ["GaN"], "about": "DFT, for one domain at 0 K, from structures that the learned potential PET-MAD proposed. Each functional has its own relaxations. This quantity wasn't checked against measurements in GaN."}], "members": [{"member": "AlN", "r²SCAN+rVV10": 6.8, "r²SCAN": 6.4, "PBEsol": 7.5, "LDA": 8.0, "HSE06": 7.0}, {"member": "GaN", "r²SCAN+rVV10": 1.8, "r²SCAN": 1.6, "PBEsol": 1.7, "LDA": 1.9, "HSE06": 1.8}, {"member": "Al0.75Sc0.25N", "r²SCAN+rVV10": 14.9, "r²SCAN": 14.1, "PBEsol": 16.9, "LDA": 18.1, "HSE06": 15.3}, {"member": "Al0.67Sc0.33N", "r²SCAN+rVV10": 19.2, "r²SCAN": 18.0, "PBEsol": 21.3, "LDA": 23.3, "HSE06": 19.4}], "agreement": {"margin": 0.15, "all methods": {"on_each_member's_sign": {"agree": 4, "disagree": 0}, "on_each_pair's_order": {"agree": 6, "disagree": 0}}, "r²SCAN against r²SCAN+rVV10": {"on_each_member's_sign": {"agree": 4, "disagree": 0}, "on_each_pair's_order": {"agree": 6, "disagree": 0}, "mean_difference": -0.65, "mean_absolute_difference_as_percent_of_the_mean_size": 6.1, "mean_absolute_difference_in_changes_between_members_as_percent_of_their_mean_size": 5.6}, "PBEsol against r²SCAN+rVV10": {"on_each_member's_sign": {"agree": 4, "disagree": 0}, "on_each_pair's_order": {"agree": 6, "disagree": 0}, "mean_difference": 1.17, "mean_absolute_difference_as_percent_of_the_mean_size": 11.5, "mean_absolute_difference_in_changes_between_members_as_percent_of_their_mean_size": 13.1}, "LDA against r²SCAN+rVV10": {"on_each_member's_sign": {"agree": 4, "disagree": 0}, "on_each_pair's_order": {"agree": 6, "disagree": 0}, "mean_difference": 2.15, "mean_absolute_difference_as_percent_of_the_mean_size": 20.1, "mean_absolute_difference_in_changes_between_members_as_percent_of_their_mean_size": 23.2}, "HSE06 against r²SCAN+rVV10": {"on_each_member's_sign": {"agree": 4, "disagree": 0}, "on_each_pair's_order": {"agree": 6, "disagree": 0}, "mean_difference": 0.2, "mean_absolute_difference_as_percent_of_the_mean_size": 1.9, "mean_absolute_difference_in_changes_between_members_as_percent_of_their_mean_size": 2.0}}}, {"quantity": "the wurtzite phase's C33, in GPa", "methods_and_checks": [{"for": ["AlN", "Al0.75Sc0.25N", "Al0.67Sc0.33N"], "about": "DFT, for one domain at 0 K, from structures that the learned potential PET-MAD proposed. Each functional has its own relaxations. Against measurements, the stiffness of stress-free cells in r²SCAN+rVV10 had errors of −16 to +14% (19 values) in AlN and its alloys."}, {"for": ["GaN"], "about": "DFT, for one domain at 0 K, from structures that the learned potential PET-MAD proposed. Each functional has its own relaxations. Against measurements, the stiffness of stress-free cells in r²SCAN+rVV10 had errors of −2 to +5% (5 values) in GaN."}], "members": [{"member": "AlN", "r²SCAN+rVV10": 363.0, "r²SCAN": 363.0, "PBEsol": 335.0, "LDA": 350.0, "HSE06": 360.0}, {"member": "GaN", "r²SCAN+rVV10": 376.0, "r²SCAN": 372.0, "PBEsol": 356.0, "LDA": 380.0, "HSE06": 375.0}, {"member": "Al0.75Sc0.25N", "r²SCAN+rVV10": 245.0, "r²SCAN": 246.0, "PBEsol": 221.0, "LDA": 228.0, "HSE06": 243.0}, {"member": "Al0.67Sc0.33N", "r²SCAN+rVV10": 207.0, "r²SCAN": 209.0, "PBEsol": 187.0, "LDA": 190.0, "HSE06": 207.0}], "agreement": {"margin": 1.5, "all methods": {"on_each_member's_sign": {"agree": 4, "disagree": 0}, "on_each_pair's_order": {"agree": 6, "disagree": 0}}, "r²SCAN against r²SCAN+rVV10": {"on_each_member's_sign": {"agree": 4, "disagree": 0}, "on_each_pair's_order": {"agree": 6, "disagree": 0}, "mean_difference": -0.25, "mean_absolute_difference_as_percent_of_the_mean_size": 0.6, "mean_absolute_difference_in_changes_between_members_as_percent_of_their_mean_size": 3.0}, "PBEsol against r²SCAN+rVV10": {"on_each_member's_sign": {"agree": 4, "disagree": 0}, "on_each_pair's_order": {"agree": 6, "disagree": 0}, "mean_difference": -23.0, "mean_absolute_difference_as_percent_of_the_mean_size": 7.7, "mean_absolute_difference_in_changes_between_members_as_percent_of_their_mean_size": 4.5}, "LDA against r²SCAN+rVV10": {"on_each_member's_sign": {"agree": 4, "disagree": 0}, "on_each_pair's_order": {"agree": 6, "disagree": 0}, "mean_difference": -10.8, "mean_absolute_difference_as_percent_of_the_mean_size": 4.3, "mean_absolute_difference_in_changes_between_members_as_percent_of_their_mean_size": 10.7}, "HSE06 against r²SCAN+rVV10": {"on_each_member's_sign": {"agree": 4, "disagree": 0}, "on_each_pair's_order": {"agree": 6, "disagree": 0}, "mean_difference": -1.5, "mean_absolute_difference_as_percent_of_the_mean_size": 0.5, "mean_absolute_difference_in_changes_between_members_as_percent_of_their_mean_size": 1.6}}}]}